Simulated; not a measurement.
{"material": "amorphous SiO₂/largely crystalline HfO₂ with an oxide layer of 75% Ta and 25% Sn", "family": "dipole layers between amorphous silica and largely crystalline hafnia", "design": {"dopant": "Ta", "codopant": "Sn", "share": 25}, "added_cations_1e14_per_cm2": {"Sn": 1.81, "Ta": 5.44}, "method": "Learned potentials made this structure. NEP89 quenched the two films, and PET-MAD relaxed them, and then, with every mass set to 25 u, melted the middle of the stack at 5000 K, held it at 3200 K for 4.5 ps, cooled it to 1400 K in 9 ps and then to 100 K, and relaxed it. r²SCAN at 500 eV (PAW, Γ point, dipole correction) then relaxed it for up to 12 steps, towards 0.12 eV/Å. Atoms tagged 0 stayed where the potentials put them, and those tagged 2 moved as one body. The undoped stacks' and crystalline oxides' values were calculated beforehand in the DFT code, with the same PAW files. A threshold shift is the vacuum step of a blank, which is the same stack with a layer of HfO₂, less this stack's.", "check_against_measurements": "This method missed its check: for six elements, differences between mean shifts were 0.32 V off, where 0.25 was allowed and predicting no change gives 0.44. That supports a large change's direction, and not its size. The other quantities are unchecked. No measured shift was compared for Sn.", "limits": "There is no silicon channel, gate metal or fixed charge, and the layer was put at the interface by hand. The potentials have no explicit long-range electrostatics. PET-MAD's energies favour large dipoles more than r²SCAN's do, so it probably exaggerates differences between layers. The slab's free faces can set its gap. The melt's height is fixed by an assumed volume for each oxide, which the added thickness mostly repeats.", "note": "This is one small glass. Its step scatters from glass to glass by 0.6 to 1.2 V, depending on the layer, so only the mean of many is a prediction. A state's shares are as the DFT code divides it among the atoms, and another division would give other shares.", "zero_of_the_shifts": "The blank only adds HfO₂ to HfO₂, which should shift nothing, yet its vacuum step lies 0.26 ± 0.05 V from that of the stack with no layer, for an unknown cause. So the zero of these shifts is unsure by about that much, and those from the blank were mostly more negative than the measured ones. This layer's mean shift is negative from the blank and positive from the stack with no layer, so the calculation doesn't show which way it moves a threshold.", "threshold_shift_of_all_cells_V": {"mean": -0.155, "standard_error": 0.073, "cells": 118, "mean_from_the_stack_with_no_layer": 0.145}, "r2SCAN": {"vacuum_step_hafnia_less_silica_eV": -0.855, "slab_gap_eV": 2.949, "highest_filled_state_shares": {"O": 0.95, "Si": 0.0, "Hf": 0.05, "Sn": 0.0, "Ta": 0.0}, "lowest_empty_state_shares": {"O": 0.48, "Si": 0.02, "Hf": 0.06, "Sn": 0.2, "Ta": 0.24}, "threshold_shift_V": -0.143, "largest_force_left_eV_per_angstrom": 0.261, "dopants": {"Sn": {"effective_coordination_number": 5.24, "oxygen_bond_angstrom": 2.057, "share_of_its_oxygens_on_Si": 0.4, "share_of_its_oxygens_on_Hf": 0.5}, "Ta": {"effective_coordination_number": 4.9, "oxygen_bond_angstrom": 1.934, "share_of_its_oxygens_on_Si": 0.24, "share_of_its_oxygens_on_Hf": 0.69}}, "Si_O_Si_bridges": 42, "oxygens_on_one_Si": 12, "O_O_bonds": 0}, "structure_from_the_learned_potentials": {"cell_angstrom": [10.5, 10.5, 30.0], "elements": "O O Si Si Si Si O Si O O O Si O O O O O O O O Si Si Si Si O O O O O O O Si O O O O O O Si O Si O O O Si Si Si Si O O Si Si Si O O O Si O O O O O O Si Si Si O O O O O O Hf O O O Hf O Hf O O Hf Hf O Hf O O O O Hf O Hf Hf O O O O O O O O O O O O O O O O Hf O O Hf Hf O Hf O O O O Hf Hf Hf O Hf Hf Hf Hf O O O O O O Hf O O O O Hf Hf O O Hf Sn O Ta O O O O Ta O Sn O O O O Ta O O O O Ta O O Ta O O O Ta", "tags": "010000111110011101010010010000100010011011011011111011111011000100110000112111222221222122211122112221212111111212222112121212211211222112112121111111111111111111111111111", "positions_angstrom": [[1.488, 1.186, 7.123], [3.579, 1.49, 10.028], [5.208, 3.607, 6.467], [2.001, 6.512, 8.688], [0.108, 1.765, 7.817], [2.524, 10.424, 6.897], [9.9, 2.749, 11.472], [5.647, 7.728, 12.92], [3.68, 2.33, 16.171], [4.986, 7.191, 11.554], [0.714, 4.056, 18.857], [10.142, 4.735, 8.117], [2.964, 9.984, 8.416], [0.837, 2.054, 15.832], [4.529, 9.693, 10.53], [7.175, 7.266, 13.218], [0.076, 7.246, 5.323], [9.866, 7.843, 13.435], [6.92, 10.474, 6.335], [4.453, 5.216, 10.09], [5.449, 0.636, 6.669], [6.545, 5.991, 6.608], [1.674, 4.779, 12.373], [3.738, 6.014, 6.332], [5.057, 3.62, 8.083], [6.573, 3.793, 10.137], [7.717, 6.801, 5.852], [5.443, 2.107, 5.99], [2.614, 6.814, 5.499], [1.752, 9.341, 5.965], [6.851, 0.16, 10.68], [5.653, 4.68, 9.146], [9.348, 0.839, 7.308], [1.266, 7.563, 7.692], [8.335, 8.671, 11.372], [9.539, 5.99, 7.296], [3.376, 6.123, 7.917], [2.886, 5.825, 12.27], [9.552, 4.307, 11.098], [9.103, 8.836, 6.438], [3.74, 6.337, 10.993], [0.518, 1.844, 9.352], [10.342, 3.314, 7.337], [9.443, 0.236, 10.445], [6.886, 3.717, 11.729], [9.23, 7.217, 6.252], [5.563, 10.37, 11.598], [3.401, 8.278, 14.823], [2.562, 7.065, 10.099], [9.305, 4.467, 9.495], [10.467, 1.412, 10.791], [4.172, 0.146, 9.294], [0.475, 8.162, 14.586], [8.192, 4.704, 11.872], [0.283, 5.209, 11.669], [0.584, 8.834, 19.114], [8.375, 8.38, 13.016], [7.96, 9.428, 8.532], [1.276, 0.9, 11.668], [5.773, 9.341, 12.786], [6.523, 4.466, 6.041], [3.907, 4.44, 5.904], [3.986, 0.092, 6.149], [8.142, 9.811, 10.191], [1.427, 7.761, 6.075], [8.323, 10.082, 7.106], [5.519, 3.976, 12.625], [2.259, 3.521, 11.46], [5.176, 6.732, 6.142], [1.083, 5.178, 8.728], [6.45, 5.825, 8.259], [5.37, 0.556, 8.289], [9.138, 4.476, 19.238], [7.454, 0.591, 19.011], [7.537, 4.234, 22.854], [1.93, 6.37, 18.326], [7.57, 7.068, 20.574], [5.769, 5.608, 20.991], [7.538, 8.015, 24.233], [0.542, 6.768, 22.652], [4.037, 4.239, 22.864], [5.788, 5.35, 23.138], [4.036, 8.018, 24.239], [9.314, 8.178, 20.802], [5.788, 0.106, 23.146], [0.537, 4.238, 22.864], [9.287, 1.469, 24.626], [5.967, 2.809, 20.465], [2.286, 1.474, 24.634], [4.037, 2.77, 24.257], [5.788, 1.471, 24.624], [0.509, 7.162, 20.466], [5.81, 4.441, 19.134], [9.381, 5.603, 20.954], [2.288, 9.166, 24.67], [2.287, 3.918, 24.677], [9.632, 4.466, 16.875], [9.114, 9.592, 17.078], [9.284, 3.914, 24.675], [0.54, 9.492, 22.854], [4.03, 1.52, 22.671], [2.143, 5.617, 20.996], [2.286, 6.723, 24.617], [7.555, 8.48, 19.028], [7.536, 1.516, 22.668], [7.492, 3.344, 18.228], [1.464, 4.324, 13.904], [2.435, 2.937, 20.967], [2.331, 8.117, 20.745], [3.7, 5.976, 17.225], [10.349, 0.81, 18.466], [4.025, 6.768, 22.653], [2.461, 9.607, 19.235], [0.539, 8.016, 24.238], [5.789, 9.162, 24.665], [2.287, 0.112, 23.151], [7.537, 9.489, 22.847], [7.474, 5.662, 19.135], [4.129, 8.427, 18.94], [4.036, 9.493, 22.854], [8.178, 3.168, 16.402], [0.537, 2.769, 24.258], [4.085, 1.713, 20.486], [9.288, 6.719, 24.606], [9.212, 9.696, 19.266], [9.287, 5.35, 23.138], [2.287, 5.356, 23.142], [4.115, 7.124, 20.636], [5.761, 0.347, 20.966], [5.79, 3.916, 24.676], [5.398, 5.064, 17.228], [3.91, 3.222, 18.973], [5.786, 6.722, 24.604], [0.539, 1.521, 22.671], [7.537, 2.767, 24.254], [8.834, 2.973, 20.489], [8.974, 0.287, 21.007], [9.286, 9.159, 24.664], [8.089, 9.6, 14.069], [4.22, 0.433, 16.543], [9.289, 0.106, 23.147], [4.276, 0.504, 18.706], [7.536, 6.762, 22.65], [5.879, 9.604, 19.23], [5.975, 2.382, 13.816], [2.629, 0.281, 20.796], [0.519, 5.805, 17.179], [5.825, 8.185, 20.8], [5.952, 9.774, 17.05], [9.99, 6.414, 18.626], [5.965, 1.023, 15.277], [2.914, 1.84, 11.781], [7.33, 2.264, 12.359], [7.561, 10.22, 15.881], [2.241, 4.734, 16.405], [4.815, 1.155, 12.304], [2.987, 2.211, 13.685], [1.996, 7.97, 14.044], [2.226, 3.081, 15.227], [4.015, 5.628, 19.253], [8.84, 1.339, 16.005], [4.625, 7.462, 14.124], [2.109, 10.45, 17.261], [2.393, 4.222, 19.706], [0.293, 7.042, 15.808], [3.669, 9.854, 14.985], [0.226, 0.369, 16.714], [3.374, 7.633, 16.294], [0.38, 9.646, 15.195], [6.957, 3.613, 15.044], [7.581, 1.63, 20.611]]}, "structure_after_r2SCAN": {"cell_angstrom": [10.5, 10.5, 30.0], "elements": "O O Si Si Si Si O Si O O O Si O O O O O O O O Si Si Si Si O O O O O O O Si O O O O O O Si O Si O O O Si Si Si Si O O Si Si Si O O O Si O O O O O O Si Si Si O O O O O O Hf O O O Hf O Hf O O Hf Hf O Hf O O O O Hf O Hf Hf O O O O O O O O O O O O O O O O Hf O O Hf Hf O Hf O O O O Hf Hf Hf O Hf Hf Hf Hf O O O O O O Hf O O O O Hf Hf O O Hf Sn O Ta O O O O Ta O Sn O O O O Ta O O O O Ta O O Ta O O O Ta", "tags": "010000111110011101010010010000100010011011011011111011111011000100110000112111222221222122211122112221212111111212222112121212211211222112112121111111111111111111111111111", "positions_angstrom": [[1.488, 1.186, 7.123], [3.545, 1.485, 10.01], [5.208, 3.607, 6.467], [2.001, 6.512, 8.688], [0.108, 1.765, 7.817], [2.524, 10.424, 6.897], [9.819, 2.71, 11.454], [5.574, 7.669, 12.892], [3.619, 2.192, 16.082], [4.924, 7.17, 11.514], [0.584, 3.927, 18.552], [10.142, 4.735, 8.117], [2.964, 9.984, 8.416], [0.839, 2.015, 15.689], [4.547, 9.658, 10.485], [7.092, 7.183, 13.166], [0.076, 7.246, 5.323], [9.764, 7.716, 13.286], [6.92, 10.474, 6.335], [4.42, 5.186, 10.056], [5.449, 0.636, 6.669], [6.545, 5.991, 6.608], [1.625, 4.701, 12.295], [3.738, 6.014, 6.332], [5.057, 3.62, 8.083], [6.587, 3.798, 10.123], [7.717, 6.801, 5.852], [5.443, 2.107, 5.99], [2.614, 6.814, 5.499], [1.752, 9.341, 5.965], [6.865, 0.149, 10.706], [5.653, 4.68, 9.146], [9.348, 0.839, 7.308], [1.266, 7.563, 7.692], [8.243, 8.552, 11.264], [9.539, 5.99, 7.296], [3.376, 6.123, 7.917], [2.849, 5.731, 12.251], [9.496, 4.278, 11.076], [9.103, 8.836, 6.438], [3.701, 6.275, 10.985], [0.481, 1.79, 9.364], [10.342, 3.314, 7.337], [9.44, 0.163, 10.515], [6.822, 3.735, 11.741], [9.23, 7.217, 6.252], [5.559, 10.318, 11.581], [3.222, 8.254, 14.591], [2.534, 7.043, 10.111], [9.281, 4.456, 9.474], [10.436, 1.375, 10.813], [4.172, 0.146, 9.294], [0.386, 8.055, 14.406], [8.164, 4.684, 11.883], [0.245, 5.178, 11.613], [0.475, 8.68, 18.885], [8.291, 8.284, 12.906], [7.96, 9.428, 8.532], [1.254, 0.913, 11.724], [5.717, 9.281, 12.765], [6.523, 4.466, 6.041], [3.907, 4.44, 5.904], [3.986, 0.092, 6.149], [8.128, 9.774, 10.182], [1.427, 7.761, 6.075], [8.323, 10.082, 7.106], [5.422, 4.092, 12.502], [2.198, 3.472, 11.343], [5.176, 6.732, 6.142], [1.083, 5.178, 8.728], [6.45, 5.825, 8.259], [5.37, 0.556, 8.289], [8.988, 4.283, 18.974], [7.302, 0.388, 18.76], [7.4, 4.006, 22.609], [1.743, 6.354, 18.193], [7.498, 6.87, 20.334], [5.646, 5.397, 20.743], [7.401, 7.787, 23.988], [0.406, 6.54, 22.407], [3.901, 4.012, 22.619], [5.651, 5.122, 22.892], [3.899, 7.79, 23.994], [9.22, 7.976, 20.556], [5.651, -0.122, 22.901], [0.401, 4.011, 22.618], [9.15, 1.241, 24.381], [5.825, 2.595, 20.205], [2.15, 1.246, 24.388], [3.9, 2.542, 24.012], [5.651, 1.243, 24.378], [0.419, 6.947, 20.209], [5.652, 4.262, 18.888], [9.245, 5.394, 20.7], [2.151, 8.938, 24.425], [2.15, 3.69, 24.431], [9.468, 4.389, 16.615], [8.985, 9.526, 16.844], [9.147, 3.686, 24.43], [0.403, 9.265, 22.608], [3.893, 1.292, 22.425], [1.931, 5.357, 20.763], [2.149, 6.495, 24.372], [7.473, 8.273, 18.776], [7.399, 1.288, 22.423], [7.328, 3.19, 17.924], [1.37, 4.151, 13.789], [2.297, 2.687, 20.732], [2.264, 7.894, 20.48], [3.612, 6.238, 17.232], [10.234, 0.673, 18.252], [3.889, 6.541, 22.408], [2.36, 9.351, 18.961], [0.402, 7.788, 23.993], [5.653, 8.934, 24.42], [2.151, -0.116, 22.906], [7.401, 9.261, 22.602], [7.339, 5.458, 18.912], [4.044, 7.993, 18.548], [3.899, 9.265, 22.608], [8.002, 3.119, 16.106], [0.4, 2.541, 24.013], [3.954, 1.472, 20.242], [9.152, 6.491, 24.36], [9.114, 9.52, 19.025], [9.151, 5.122, 22.892], [2.15, 5.128, 22.897], [4.028, 6.878, 20.436], [5.636, 0.12, 20.716], [5.654, 3.688, 24.431], [5.214, 5.182, 17.115], [3.771, 2.948, 18.734], [5.649, 6.494, 24.359], [0.402, 1.293, 22.426], [7.4, 2.539, 24.009], [8.674, 2.764, 20.195], [8.836, 0.082, 20.755], [9.149, 8.931, 24.418], [8.044, 9.541, 13.905], [4.131, 0.273, 16.321], [9.152, -0.122, 22.901], [4.158, 0.184, 18.474], [7.399, 6.534, 22.404], [5.802, 9.373, 18.958], [5.597, 2.456, 13.746], [2.508, 0.032, 20.512], [0.401, 5.678, 16.989], [5.698, 7.979, 20.52], [5.848, 9.579, 16.778], [9.822, 6.261, 18.404], [5.846, 0.964, 15.135], [2.904, 1.833, 11.745], [7.16, 2.306, 12.456], [7.456, 10.192, 15.674], [2.211, 4.7, 16.334], [4.762, 1.091, 12.23], [3.336, 2.452, 13.615], [1.87, 7.915, 13.744], [2.236, 3.102, 15.208], [3.795, 5.329, 19.135], [8.748, 1.303, 15.748], [4.518, 7.407, 14.07], [1.988, 10.338, 17.062], [2.252, 3.969, 19.469], [0.23, 6.912, 15.597], [3.524, 9.833, 14.689], [0.131, 0.309, 16.495], [3.024, 7.705, 16.075], [0.302, 9.54, 15.019], [6.563, 3.64, 15.012], [7.429, 1.418, 20.378]]}, "run_times": ["melt and quench of 2 cells with the learned potential PET-MAD, 64 runs (171 atoms): 2,475 to 5,397 s each on 4 vCPUs (AMD EPYC, Intel Xeon).", "r²SCAN relaxation, 128 runs (171 atoms): 139 to 2,448 s each on 16 vCPUs (AMD EPYC, Intel Xeon).", "HSE06 single point, 4 runs (171 atoms): 484 to 1,053 s each on 16 vCPUs (AMD EPYC, Intel Xeon)."]}